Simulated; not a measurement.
{"formula": "BaBiO2(NO3)", "space_group": "Cm", "property": "Seebeck coefficient against doping and temperature", "of": {"carriers": "holes"}, "method": {"name": "Boltzmann equation at a constant relaxation time, on r²SCAN's bands with spin–orbit coupling", "program": "The DFT code and BoltzTraP2 26.3.1", "known_error": "In our only tests with gaps over 1 eV in r²SCAN, on three oxides and TiCoSb, whose gaps reach 2.2 eV, it fell short of all 14 measured coefficients, typically by a third."}, "notes": ["BoltzTraP2 interpolated the bands from 136 k-points that symmetry leaves distinct, and misses further points near the edges by about 1 meV.", "Each mass is that of one parabolic band with as many holes and the same conductivity or Seebeck coefficient.", "The values without an axis are for grains of all orientations side by side. In so low a symmetry the axes are the conductivity's principal ones, which are found anew at each doping and temperature.", "While one sign of carrier conducts, the coefficient depends on how the relaxation time changes with energy, and not on its length. The second set of values has scattering in proportion to the density of states, which in doped crystals missed measurements by more, nearly always falling short, and sometimes had the wrong sign.", "The highest power factor is sought among the dopings of 10¹⁷ to 10²¹ per cm³ that give the coefficient the carriers' own sign, and leave the Fermi level within 0.5 eV of the gap.", "Doping only moves the Fermi level in the static crystal's bands, which is crude at 10²¹ per cm³. Phonon drag and polarons are left out, and whether the crystal can be so doped or so heated isn't calculated."], "values": {"net_doping_per_cm3": [1e+18, 1e+19, 1e+20, 1e+21], "seebeck_coefficient_microvolt_per_K": {"300 K": [616, 418, 227, 73], "600 K": [700, 502, 306, 123], "900 K": [742, 544, 346, 154]}, "seebeck_coefficient_with_scattering_by_density_of_states_microvolt_per_K": {"300 K": [560, 362, 176, 51], "600 K": [656, 458, 264, 102], "900 K": [715, 516, 321, 145]}, "seebeck_coefficient_by_axis_microvolt_per_K": {"best conducting": {"300 K": [613, 416, 224, 92], "600 K": [733, 534, 338, 154], "900 K": [777, 578, 380, 186]}, "second": {"300 K": [638, 440, 249, 63], "600 K": [685, 486, 289, 93], "900 K": [711, 513, 314, 111]}, "third": {"300 K": [588, 390, 196, 34], "600 K": [656, 458, 261, 77], "900 K": [693, 495, 297, 104]}}, "conductivity_over_relaxation_time_1e18_per_ohm_m_s": {"300 K": [0.01, 0.1, 1.0, 8.7], "600 K": [0.0091, 0.091, 0.9, 8.1], "900 K": [0.0082, 0.082, 0.81, 7.4]}, "conductivity_over_relaxation_time_by_axis_1e18_per_ohm_m_s": {"best conducting": {"300 K": [0.013, 0.13, 1.3, 12], "600 K": [0.012, 0.12, 1.2, 13], "900 K": [0.013, 0.13, 1.3, 13]}, "second": {"300 K": [0.011, 0.11, 1.1, 10], "600 K": [0.011, 0.11, 1.0, 8.5], "900 K": [0.0086, 0.086, 0.84, 6.8]}, "third": {"300 K": [0.0074, 0.074, 0.69, 3.6], "600 K": [0.0049, 0.048, 0.46, 3.0], "900 K": [0.0035, 0.035, 0.34, 2.4]}}, "fermi_level_below_the_valence_band_top_eV": {"300 K": [-0.12, -0.06, 0.01, 0.12], "600 K": [-0.3, -0.18, -0.06, 0.11], "900 K": [-0.5, -0.32, -0.14, 0.08]}, "conductivity_mass_in_electron_masses": {"300 K": [2.7, 2.7, 2.8, 3.2], "600 K": [3.1, 3.1, 3.1, 3.5], "900 K": [3.4, 3.4, 3.5, 3.8]}, "seebeck_mass_in_electron_masses": {"300 K": [2.6, 2.6, 2.6, 2.5], "600 K": [2.5, 2.5, 2.5, 2.3], "900 K": [2.3, 2.3, 2.3, 2.1]}, "highest_power_factor_over_relaxation_time_1e10_W_per_m_K2_s": {"300 K": 6.2, "600 K": 13, "900 K": 18}, "doping_at_that_power_factor_per_cm3": {"300 K": 3e+20, "600 K": 6e+20, "900 K": 8e+20}, "seebeck_coefficient_at_that_power_factor_microvolt_per_K": {"300 K": 147, "600 K": 166, "900 K": 176}, "gap_of_these_bands_eV": 2.48}, "structure": {"cell": {"a": 5.741, "b": 15.434, "c": 6.007, "beta": 90.62}, "sites": [["Ba", "4b", 0, 0.1521, 0], ["Bi", "4b", -0.0065, 0.3138, 0.4985], ["N", "2a", 0.4594, 0, 0.0297], ["N", "2a", 0.9763, 0, 0.5332], ["O", "2a", 0.0717, 0, 0.7238], ["O", "2a", 0.2788, 0, 0.1454], ["O", "4b", 0.0472, 0.4293, 0.972], ["O", "4b", 0.2421, 0.2496, 0.7216], ["O", "4b", 0.2443, 0.2515, 0.2758], ["O", "4b", 0.4291, 0.4295, 0.4418]], "relaxed_in": "r²SCAN", "starting_structure": "a calculated one from the Alexandria database"}, "ground_state": {"method": "r²SCAN", "program": "dft", "energy_above_hull_meV_per_atom": 0, "magnetic_order": "none"}, "notes_on_the_results": {"notes": ["The bands have a gap of 2.48 eV, against a gap of 2.46 eV without spin–orbit coupling.", "Within 0.3 eV of their top, the valence bands have maxima at the zone-boundary point k = (0, 0, 0.5) (one valley). Here k is in the reciprocal axes of the conventional cell. Valleys with a barrier of under 15 meV between them count as one.", "The remaining notes are on the crystal's structure and ground state.", "Without spin–orbit coupling, a wide gap in r²SCAN of an oxide of Bi is typically within about 10% of the measured edge of absorption."]}, "run_times": {"this_property": ["r²SCAN+SOC single point with band energies, 2 runs (16 atoms, 36 k-points): 37 s (bands at 53 k-points) and 59 s (bands at 123 k-points) on 16 vCPUs (AMD EPYC).", "BoltzTraP2, band interpolation and Boltzmann transport (16 atoms, 16 bands, 136 irreducible k-points): 4 s on 4 vCPUs (Intel Xeon).", "BoltzTraP2, band interpolation and search for valleys (16 atoms, 16 bands, 136 irreducible k-points): 2 s on 4 vCPUs (Intel Xeon).", "Together these used 26 vCPU-minutes."]}}